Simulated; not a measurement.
{"formula": "Zr2Ti2SbAs", "space_group": "I4mm", "property": "optical response and colour of a metal", "method": {"name": "r²SCAN", "program": "dft", "known_error": "In our tests on 21 metals, its reflectance near 633 nm missed the measured one by 4 percentage points in the median, but by 19 to 28 in copper, TiN and AuAl₂, and in an earlier test by 38 in VN."}, "notes": ["The spectrum is that of independent particles, without local fields or spin–orbit coupling. The free electrons' damping isn't calculated, but taken as 0.1 eV. The transitions between bands are smeared by 0.1 eV, and their lifetimes, which would smooth peaks and dips, are left out.", "A reflectance is a flat surface's at normal incidence, and the colour is that of its mirror reflection in daylight. They and ε are means over polarisations. The film is free-standing and has that mean ε, and the sunlight is AM1.5G. The sphere is far smaller than the wavelength, and a value for a range is a mean over photon energy.", "The lowest plasmon is taken as the first energy at which ε₁ rises through zero with an ε₂ under 2, or under 5 if that zero is sharp. The strongest peak of energy loss can lie far higher. Over 8 eV ε₁ often grazes zero, so the plasmon can be many eV wide, and another zero could have counted. Its energy hasn't been tested against measurement."], "structure": {"cell": {"a": 3.874, "c": 15.305}, "sites": [["Zr", "2a", 0, 0, 0], ["Zr", "2a", 0, 0, 0.3607], ["Ti", "4b", 0, 0.5, 0.1693], ["Sb", "2a", 0, 0, 0.804], ["As", "2a", 0, 0, 0.5454]], "relaxed_in": "r²SCAN", "starting_structure": "a calculated one from the Open Quantum Materials Database"}, "values": {"unscreened_plasma_energy_of_free_electrons_eV": 3.3, "least_unscreened_plasma_energy_over_polarisations_eV": 1.93, "polarisation_of_plasmon_and_onset": "across c", "lowest_plasmon_eV": 18.02, "interband_onset_eV": null, "reflectance_percent": {"450 nm": 48, "550 nm": 50, "633 nm": 51, "650 nm": 52}, "permittivity_at_633_nm": {"ε1": 1.4, "ε2": 19}, "interband_ε2": {"0.5 eV": 47, "0.75 eV": 33, "1 eV": 30, "1.25 eV": 29, "1.5 eV": 24, "2 eV": 19, "3 eV": 11, "5 eV": 9.8}, "colour_CIELAB": {"L*": 76, "a*": 0, "b*": 3, "C*": 3}, "sunlight_absorbed_by_an_opaque_piece_percent": 45, "daylight_through_a_10_nm_film_percent": 26, "width_of_hyperbolic_range_eV": 0.0, "absorption_of_a_small_sphere_in_water_um2_per_um3": {"400 to 700 nm": 17, "700 to 1350 nm": 5.5}, "mean_interband_ε2_from_800_to_2500_nm": 31}, "ground_state": {"method": "r²SCAN", "program": "dft", "energy_above_hull_meV_per_atom": 21, "magnetic_order": "none"}, "notes_on_the_results": {"notes": ["The free electrons' plasma energy is 3.30 eV (3.8 across c and 1.9 along c). The plasmon is given for light polarised across c, where the crystal conducts best. That polarisation's ε₁ first rises through zero at 1.16 eV, but with an ε₂ of 25 that is too damped to count as a plasmon. The lowest zero that is sharp, or has little loss, is the plasmon at 18.02 eV.", "Up to 8 eV, the mean ε₂ of the transitions between bands has a local peak of 12 at 6.3 eV. For light polarised across c, the ε₂ of the transitions between bands is already over 1 at 0.3 eV, the lowest energy that is looked at, so no onset is given. A clear window, in which it stays under 1 just above the plasmon, is looked for only where the plasmon lies under 5 eV.", "At 633 nm, by axis, ε is 2.4 + 18i across c and −0.54 + 20i along c. Depending on the polarisation, it reflects 50% across c and 55% along c, a contrast of 5 points.", "The absorption of a small sphere of it in water has no strong, clear peak between 0.5 and 5 eV, but rises to 40 μm² per μm³ by 5 eV. The sphere's plasmon needs ε₁ near −3.5 and a small ε₂.", "From 1.45 eV to 2.70 eV, ε₁ is negative for one polarisation and positive for another, and that is the widest of several such stretches. But to count as hyperbolic it has to be larger in size than ε₂ in both, and no such range is 0.05 eV wide. Within that stretch it comes nearest at 2.48 eV, where ε is 2.4 + 16i across c and −4.0 + 14i along c."]}, "run_times": {"this_property": ["r²SCAN single point with independent-particle optics (6 atoms, 512 k-points, 94 bands, k·p interpolation between the k-points): 81 s on 4 vCPUs (AMD EPYC)."]}}